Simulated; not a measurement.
{"formula": "ZnBeSi2N4", "space_group": "I-4", "property": "spin–orbit splittings at the band edges", "method": {"name": "r²SCAN with spin–orbit coupling", "program": "dft", "known_error": "In our tests on 11 semiconductors with no atom heavier than tellurium, r²SCAN's split-off energies were typically 5% under the measured ones (in Carrier and Wei, arXiv:cond-mat/0403409), while its gaps are usually too narrow, and its spin splittings have had only one test against measurement (Sakano et al., arXiv:1205.3005)."}, "notes": ["The bands, and so the gap, were made self-consistent with spin–orbit coupling, with no atom moved.", "Coordinates of k are in the reciprocal axes of the conventional cell.", "The remaining notes are on the crystal's structure and ground state.", "The gap in r²SCAN is typically 20 to 30% too narrow, by our tests."], "values": {"r²SCAN_gap_without_the_coupling_eV": 4.04, "r²SCAN_gap_with_the_coupling_eV": 4.04, "valence_top_at": "near k = (0.49, 0.5, 0.08)", "conduction_bottom_at": "Γ", "valence_spin_splitting_meV": 1, "valence_spin_splitting_coefficient_α_eV_Å": "under 0.05", "conduction_spin_splitting_meV": 0, "conduction_spin_splitting_coefficient_α_eV_Å": "under 0.05"}, "structure": {"cell": {"a": 4.24, "c": 8.256}, "sites": [["Zn", "2a", 0, 0, 0], ["Be", "2c", 0, 0.5, 0.25], ["Si", "2b", 0, 0, 0.5], ["Si", "2d", 0, 0.5, 0.75], ["N", "8g", 0.219, 0.2311, 0.6336]], "relaxed_in": "r²SCAN", "starting_structure": "a calculated one from the Open Quantum Materials Database"}, "ground_state": {"method": "r²SCAN", "program": "dft", "energy_above_hull_meV_per_atom": 51, "magnetic_order": "none"}, "notes_on_the_results": {"notes": ["Without the coupling, neither edge is a threefold level that lies clear of the other bands, so no split-off energy is given.", "Spins at the valence edge: the band's two branches lie 1.1 meV apart. The edge lies 0.059 Å⁻¹ from the zone-boundary point k = (0.5, 0.5, 0), where time reversal makes them meet, and under 1 meV higher than the band there. Near that point they have no splitting that is linear in k, or one with a coefficient under 0.05 eV Å.", "Spins at the conduction edge: the band's two branches lie within 1 meV of each other. Near Γ they have no splitting that is linear in k, or one with a coefficient under 0.05 eV Å."]}, "run_times": {"this_property": ["r²SCAN+SOC single point with band energies (8 atoms, 128 k-points, with a search for the band edges over many further k-points): 7 s on 16 vCPUs (AMD EPYC)."]}}